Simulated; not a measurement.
{"formula": "CuMn2(PO4)3", "space_group": "P-1", "property": "orbital make-up of the electronic states", "method": {"name": "r²SCAN+U (U = 3 eV on Cu and 1.7 eV on Mn), with Löwdin's projections of the states", "program": "our DFT code", "known_error": "In our tests on eleven compounds of Cr to Ni, VASP's U, which acts on other orbitals than our DFT code's, gave the d states 1 to 9 points more of the valence edge, in one made the lowest empty state another band's, and moved the d states' centre up by up to 0.4 eV and the anion's p down by up to 0.6 in the five where those were compared, while another choice of orbitals often changes a share by 10 to 60% of itself."}, "notes": ["Our DFT code projects the states on free atoms' orbitals, made orthogonal by Löwdin's method, and our own script averages over energy, so counts and shares are approximate.", "A shell's centre is the mean energy of the middle 80% of its filled states, over all its element's atoms, and its marks are the means around their 10% and 90% points. Its count includes its share of the bonds, so a formally empty shell has one too.", "What a shell has below the lowest energy that is counted, as in the 2s bands of N, O and F, is left out, so its count can be short.", "Energies are from the valence-band top, and states are counted down to −12 eV. A shell may have gaps between its marks, so its centre is a mean and needn't be a level. Weight in a distant band can pull a mark far out, and the centre too.", "The U lowers the filled states of the shell that it acts on and raises the empty ones, so these figures depend on its size.", "The shares of the highest filled and the lowest empty state are means over any states that are degenerate with them. Those within 0.3 eV can differ, since a flatter band nearby can outweigh that state.", "The rest of the states lies in shells that aren't named, such as most elements' outer s, or in no orbital, as between the atoms. Most metals' empty p shells aren't projected on, so their neighbours' counts and shares take in part of that weight.", "The remaining notes are on the crystal's structure and ground state.", "In our tests on ten oxides and oxychlorides of divalent Cu, the gap in r²SCAN with a U missed measured ones by 0.4 eV on average, and was from 1.0 too narrow to 0.4 too wide.", "r²SCAN+U can choose the wrong magnetic order, or give one to a crystal that really has none.", "Where Cu is beyond divalent, the gap and the moments can be false: r²SCAN with a U gave both to LaCuO₃, whose films are paramagnetic metals (Wang et al., arXiv:2504.07369, 2025)."], "caution": "The crystal's structure or ground state is in some doubt; see the notes after the results.", "values": {"filled_shells": {"Cu 3d": {"electrons_per_atom": 9.2, "centre_eV": -4.03, "lower_mark_eV": -6.0, "upper_mark_eV": -2.2}, "Mn 3d": {"electrons_per_atom": 4.8, "centre_eV": -4.05, "lower_mark_eV": -7.0, "upper_mark_eV": -1.1}, "P 3p": {"electrons_per_atom": 1.0, "centre_eV": -5.64, "lower_mark_eV": -7.3, "upper_mark_eV": -2.6}, "O 2p": {"electrons_per_atom": 5.0, "centre_eV": -3.49, "lower_mark_eV": -7.4, "upper_mark_eV": -0.9}}, "shares_within_0.3_eV_of_the_valence_band_top_percent": {"O 2p": 59, "Mn 3d": 34, "P 3p": 1, "Cu 3d": 1, "the rest": 5}, "shares_within_0.3_eV_of_the_conduction_band_bottom_percent": {"Cu 3d": 68, "O 2p": 22, "Mn 3d": 4, "P 3p": 1, "the rest": 6}, "shares_of_the_highest_filled_state_percent": {"O 2p": 64, "Mn 3d": 30, "Cu 3d": 1, "P 3p": 1, "the rest": 4}, "shares_of_the_lowest_empty_state_percent": {"Cu 3d": 69, "O 2p": 20, "Mn 3d": 4, "P 3p": 1, "the rest": 6}}, "structure": {"cell": {"a": 8.083, "b": 8.365, "c": 8.352, "alpha": 60.44, "beta": 87.54, "gamma": 61.2}, "sites": [["Cu", "1a", 0, 0, 0], ["Cu", "1f", 0.5, 0, 0.5], ["Mn", "2i", 0.0627, 0.2928, 0.3531], ["Mn", "2i", 0.4302, 0.7167, 0.139], ["P", "2i", 0.2434, 0.199, 0.0471], ["P", "2i", 0.273, 0.4698, 0.4751], ["P", "2i", 0.2591, 0.7715, 0.7619], ["O", "2i", 0.0717, 0.3968, 0.8855], ["O", "2i", 0.092, 0.6339, 0.4924], ["O", "2i", 0.0539, 0.8372, 0.689], ["O", "2i", 0.2235, 0.0008, 0.0911], ["O", "2i", 0.2363, 0.8295, 0.9189], ["O", "2i", 0.2877, 0.5984, 0.2709], ["O", "2i", 0.257, 0.1932, 0.2338], ["O", "2i", 0.2623, 0.2853, 0.486], ["O", "2i", 0.331, 0.8957, 0.6067], ["O", "2i", 0.4443, 0.1534, 0.013], ["O", "2i", 0.454, 0.3514, 0.6323], ["O", "2i", 0.3943, 0.5255, 0.862]], "relaxed_in": "r²SCAN+U (U = 3 eV on Cu and 1.7 eV on Mn)", "starting_structure": "a calculated one from the Materials Project"}, "ground_state": {"method": "r²SCAN+U", "program": "our DFT code", "energy_above_hull_meV_per_atom": 50, "magnetic_order": "antiferromagnetic", "kind_of_order_is_decided_in_this_method": false}, "notes_on_the_results": {"notes": ["The remaining notes are on the crystal's structure and ground state.", "The crystal's relaxation moved far from the starting structure.", "The magnetic order is undecided, since the lowest states are too close to rank with confidence.", "The electrons with a U may settle in several states, and this is the lowest that a search found in this cell."]}, "run_times": {"this_property": ["Our DFT code, r²SCAN+U single point with density of states (72 atoms, 48 k-points, 320-point k-mesh for the density of states, spin-polarised): 24 min on 16 vCPUs (AMD EPYC)."]}}